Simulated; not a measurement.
{"formula": "YAgSnS4", "space_group": "Imma", "property": "orbital make-up of the electronic states", "method": {"name": "r²SCAN, with Löwdin's projections of the states", "program": "our DFT code", "known_error": "In our tests on 61 crystals, our DFT code and VASP agreed within 0.05 eV on a centre and 1 point on a share nine times in ten, but another choice of orbitals often changes a share by 10 to 60% of itself, and typically moves a centre by 0.1 eV, or by 0.3 for an early metal's d and 0.7 for a metal's p."}, "notes": ["Our DFT code projects the states on free atoms' orbitals, made orthogonal by Löwdin's method, and our own script averages over energy, so counts and shares are approximate.", "A shell's centre is the mean energy of the middle 80% of its filled states, over all its element's atoms, and its marks are the means around their 10% and 90% points. Its count includes its share of the bonds, so a formally empty shell has one too.", "Energies are from the valence-band top, and states are counted down to −12 eV, or −17 for Y 4d, Sn 5s, Sn 5p and S 3p. A shell may have gaps between its marks, so its centre is a mean and needn't be a level. Weight in a distant band can pull a mark far out, and the centre too.", "The shares of the highest filled and the lowest empty state are means over any states that are degenerate with them. Those within 0.3 eV can differ, since a flatter band nearby can outweigh that state.", "The rest of the states lies in shells that aren't named, such as most elements' outer s, or in no orbital, as between the atoms. Most metals' empty p shells aren't projected on, so their neighbours' counts and shares take in part of that weight.", "The d shell of Y is wide enough to take in part of the neighbours' states, so its weight in the filled states can be too high.", "These states are calculated without spin–orbit coupling, which would split Sn 5p.", "The remaining notes are on the crystal's structure and ground state.", "r²SCAN puts Cu's and Ag's filled d levels too high, so such a compound's gap is typically 0.6 to 1.1 eV too narrow, and can close."], "structure": {"cell": {"a": 7.694, "b": 7.899, "c": 11.025}, "sites": [["Ag", "4e", 0, 0.25, 0.6232], ["Y", "4a", 0, 0, 0], ["Sn", "4c", 0.25, 0.25, 0.25], ["S", "8h", 0, 0.0246, 0.2505], ["S", "8i", 0.2409, 0.25, 0.0178]], "relaxed_in": "r²SCAN", "starting_structure": "a calculated one from the Alexandria database"}, "values": {"filled_shells": {"Ag 4d": {"electrons_per_atom": 9.8, "centre_eV": -2.83, "lower_mark_eV": -4.0, "upper_mark_eV": -1.0}, "Y 4d": {"electrons_per_atom": 1.6, "centre_eV": null, "lower_mark_eV": null, "upper_mark_eV": -1.1}, "Sn 5s": {"electrons_per_atom": 1.2, "centre_eV": -8.04, "lower_mark_eV": -13.5, "upper_mark_eV": -5.3}, "Sn 5p": {"electrons_per_atom": 1.9, "centre_eV": null, "lower_mark_eV": null, "upper_mark_eV": -2.4}, "S 3p": {"electrons_per_atom": 4.7, "centre_eV": -2.41, "lower_mark_eV": -4.7, "upper_mark_eV": -0.7}}, "shares_within_0.3_eV_of_the_valence_band_top_percent": {"S 3p": 75, "Ag 4d": 21, "Y 4d": 1, "the rest": 3}, "shares_within_0.3_eV_of_the_conduction_band_bottom_percent": {"S 3p": 31, "Sn 5s": 30, "Y 4d": 19, "Ag 4d": 5, "Sn 5p": 1, "the rest": 15}, "shares_of_the_highest_filled_state_percent": {"S 3p": 76, "Ag 4d": 21, "the rest": 2}, "shares_of_the_lowest_empty_state_percent": {"Sn 5s": 31, "S 3p": 26, "Y 4d": 19, "Ag 4d": 5, "the rest": 19}}, "ground_state": {"method": "r²SCAN", "program": "our DFT code", "energy_above_hull_meV_per_atom": 21, "magnetic_order": "none"}, "notes_on_the_results": {"notes": ["Part of Y 4d lies far down, among the s bands, which pull its lower mark down to −12.3 eV, and can pull its centre too, which comes out at −3.79 eV, so neither is given as a value.", "Part of Sn 5p lies far down, among the s bands, which pull its lower mark down to −12.7 eV, and can pull its centre too, which comes out at −6.05 eV, so neither is given as a value."]}, "run_times": {"this_property": ["Our DFT code, r²SCAN single point with density of states (14 atoms, 5×5×5 k-mesh, 9×9×9 k-mesh for the density of states): 24 s on 16 vCPUs (AMD EPYC)."]}}